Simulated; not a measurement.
{"formula": "Hf2TeS6", "space_group": "C2/m", "property": "point defect", "of": {"defect": "Pm on Te's site"}, "method": {"name": "r²SCAN+rVV10 supercell at one k-point, searched from several starting structures in PBEsol, corrected for its size, and set against HSE06's band edges, with the 4f electrons of Pm held in the core, as many as Pm³⁺ has", "program": "VASP 6.6.1, with our DFT code for the band edges and the permittivity, and pydefect 0.10.1 for the correction", "known_error": "This sort of defect wasn't checked systematically, but donors' levels deeper than 0.1 eV were 0.4 eV from measured ones on average, and anion vacancies' 0.6 eV; any level at which the 4f shell of Pm gains or loses an electron is missing, and so is any charge that needs one; formation energies were 0.5 eV off for Schottky and Frenkel pairs, nearly all in halides, and a like calculation of neutral oxygen vacancies was 0.8 eV off."}, "notes": ["Charges from +1 to −1 were calculated, in a supercell of 54 atoms whose images lie 11.0 Å apart. There, at one mean-value k-point, away from Γ, VASP relaxed ten defect structures with PBEsol, and then, with r²SCAN+rVV10, the best at each charge that the defect held. A relaxation stops, often at its first step in the second functional, once it is predicted to gain under 4 meV more in the first or 8 meV in the second, and that gain is counted. One that runs out of steps may have up to 50 meV left. The size correction (after Kumagai and Oba) uses a static permittivity of 5 to 137 by axis.", "The 4f electrons of Pm are held in the core, so any band edge, level or trapping that they would bring is left out.", "This Pm has no valence electron left to give once the defect's charge is −1, so at +1 the further holes are on the host's atoms. Only the nearest neighbours are listed, so longer bonds may be left out.", "The remaining notes are on the crystal's structure and ground state.", "The gap in r²SCAN+rVV10 is typically 20 to 30% too narrow, by our tests."], "caution": "Some of these results are doubtful; see the notes after them.", "values": {"host_band_gap_eV": 1.75, "stable_charges": [1, -1], "further_charges_may_be_stable": true, "transition_levels": [{"charges": "+1/-1", "above_valence_band_eV": 0.27, "below_conduction_band_eV": 1.49}], "formation_energy_with_fermi_level_at_valence_band_top_eV": {"+1": 0.88, "-1": 1.41}, "formation_energy_with_fermi_level_in_mid_gap_eV": 0.53, "growth_for_these_energies": {"favours_the_defect": "most", "chemical_potentials_from_elements_at_0_K_eV": {"Pm": -6.0, "Te": 0.0}, "in_equilibrium_with": ["the phases into which the crystal would decompose, in its place", "elemental Te", "solid HfS₃ from the Materials Project", "solid HfS₂ from the Materials Project", "solid Pm₂HfS₅ (structure by analogy)"]}}, "structure": {"cell": {"a": 16.123, "b": 3.676, "c": 7.354, "beta": 102.36}, "sites": [["Hf", "4i", 0.3307, 0, 0.6625], ["Te", "2a", 0, 0, 0], ["S", "4i", 0.1673, 0, 0.0951], ["S", "4i", 0.1698, 0, 0.5785], ["S", "4i", 0.4932, 0, 0.7389]], "relaxed_in": "r²SCAN+rVV10", "starting_structure": "a calculated one from the Alexandria database"}, "ground_state": {"method": "r²SCAN+rVV10", "program": "our DFT code", "energy_above_hull_meV_per_atom": 71, "magnetic_order": "none"}, "notes_on_the_results": {"notes": ["Aligned by the mean electrostatic potential, HSE06's valence-band top lies 0.18 eV below r²SCAN+rVV10's, and its conduction-band bottom 0.21 eV above r²SCAN+rVV10's, whose gap is 1.36 eV with the supercell's settings. These values leave out spin–orbit coupling, which hardly changes the ground state's gap. Unless it is said below, a deep level stays put while those edges move, so its depth changes by that edge's shift.", "The level (+1/−1) is where those two charges cross, but the charge 0 may be stable between them, since the search for a trapped hole found only one that has at most a quarter of its orbital on any one atom, and whose depth this method can't give. The charge of +1 may not be stable at all, since the state at a charge of 0 may lie lower.", "At a charge of −1, it has 6 S at 2.76 Å, where Te had 6 S at 2.64 Å. At a charge of +1, it has 7 S at 2.71 to 3.18 Å, where Te had 6 S at 2.64 Å, and lies 1.3 Å off the site, and 2 S atoms have moved 0.8 Å towards the defect's site, and two S have formed a bond of 2.09 Å.", "These energies put the crystal 71 meV per atom above its competing phases of other formulas, so it is taken as level with them, which narrows the chemical potentials' range or fixes them.", "These further numbers aren't settled. A state at a charge of 0 isn't counted, since a carrier might trap itself more deeply. If it is counted, then by r²SCAN+rVV10's own states, at +1, 0 and −1, the metastable (0/−1) lies 0.01 eV above the valence-band top. At a charge of 0 the search for a trapped hole found one that is bound by 0.09 eV, but only 11% of it lies on its leading atom. The distortion that traps the hole costs 0.37 eV, so that its light would peak at 1.29 eV.", "With the Fermi level less than 0.34 eV below the conduction-band bottom its energy is below zero, so it would form until it had pushed the Fermi level back. No growth is in equilibrium with so unstable a crystal. Its own atoms' chemical potentials are on average 0.07 eV higher than those that are used, and one element's may be many times that, which would shift the formation energies, but not the levels."]}, "run_times": {"this_property": ["Our DFT code, r²SCAN single point, 2 runs (9 atoms): 9 s (36 k-points) and 13 s (200 k-points) on 4 vCPUs (AMD EPYC).", "Our DFT code, r²SCAN single point with band energies, 3 runs (9 atoms, 36 k-points): from 11 s (bands at 25 k-points) to 22 s (bands at 110 k-points) on 4 vCPUs (AMD EPYC), summing to 48 s.", "Our DFT code, HSE06 single point with band energies (9 atoms, 80 k-points, bands at 4 k-points): 97 s on 16 vCPUs (AMD EPYC).", "Our DFT code, r²SCAN single point with band energies (9 atoms, 96 k-points, bands at 4 k-points): 18 s on 4 vCPUs (Intel Xeon).", "Our DFT code, r²SCAN DFPT Γ-point phonons, permittivity and Born charges with their ground state (9 atoms, 80 k-points, further k-points of its own for the field's response): 38 s on 16 vCPUs (AMD EPYC).", "Our DFT code, r²SCAN DFPT Γ-point phonons with their ground state (9 atoms, 288 k-points): 74 s on 16 vCPUs (Intel Xeon).", "pydefect, finite-size charge corrections, 15 runs: 2 to 5 s each on 4 vCPUs (AMD EPYC), summing to 50 s.", "Its runs, timed or not, include those on the perfect crystal, and any on an element, but not those behind its hull of competing phases."]}}